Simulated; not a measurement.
{"film": "MoSi2", "face": "tetragonal MoSi₂(112)", "precursor": "MoOCl4", "co_reactants": ["Si2H6"], "about": "A calculated cycle of thermal atomic layer deposition (ALD), in growth on one face of the film itself, so it says nothing of nucleation on another material. Its values are calculated, and use a measurement only where they say so. The precursor and the process may never have been tried, and volatility wasn't calculated. * marks an adsorbed species, (g) a gas and (s) a solid. Formulas show which atoms are joined, and no multiple bonds.", "caveat": "In rev-vdW-DF2's tests of this slab with Cl, CO and an adatom, a finer k-mesh than the energies' moved an energy of adsorption by up to 0.02 eV (1.8%), a wider cell (where the site was the same) by 0.03 eV (2.3%), and more held layers by 0.09 eV (7.4%), where the percentages are of those energies' mean size. Its outer atoms shift off their symmetric places, in patterns that lie within 0.02 eV a cell of one another. The film is taken to be this form of the crystal, though it may grow in another, or be amorphous.", "series": ["Thermal ALD on tetragonal MoSi₂(112) with Si2H6, in which the metal's precursor changes", "Thermal ALD on tetragonal MoSi₂(112) from MoOCl4, in which the co-reactant changes", "Thermal ALD from MoOCl4 and Si2H6, in which the film or its face changes"], "conditions": "MoOCl4 at 10 Pa for 2 s, then Si2H6 at 100 Pa for 10 s, each followed by 5 s in vacuum.", "method": {"slab": "The slab was cut from the crystal at rev-vdW-DF2's lattice (a = 3.215, c = 7.867 Å), and is 8.3 Å thick, with its lowest 57% of atoms held and Si outermost. In rev-vdW-DF2 it had the lowest surface energy of 19 endings of 9 low-index faces that aren't polar, each in its smallest cell, at chemical potentials midway between those of the film's equilibria with its two neighbouring solids.", "dft": "Plane-wave PAW DFT in our DFT code. Each adsorbed fragment and each step was calculated alone on a slab about 11 to 14 Å wide. Learned potentials proposed poses and paths, and rev-vdW-DF2 gave the structures and the adsorbates' harmonic vibrations. r²SCAN+rVV10, optB88-vdW and RPBE are single points on those. optB88-vdW is close kin to rev-vdW-DF2, so their agreement shows little. RPBE has no dispersion, and can leave a molecule unbound on those structures, which acts as a false barrier to its landing, so its kinetics means little for bulky precursors.", "network": "The steps were listed by rule: the loss of each ligand, the scissions of small fragments, chosen transfers of H and of ligands, and the ways to volatile products. A step outside that list may be faster. A metal complex or silane that any of our cycles doses is taken only in the pose in which it lands, even where a step makes it on the face. Some have a form that is lower by 0.2 to about 2 eV, so such a step can be far too slow.", "rates": "Harmonic transition-state theory, on the adsorbates' own modes less a saddle's lowest, with those under 50 cm⁻¹ raised to that, and ideal gases with their full entropy. There's no tunnelling, and equivalent paths count once. Diffusion and a molecule's landing in its adsorbed state are assumed to have no barrier. An atom joins or leaves a solid, with no barrier, as a bare adatom. On a flat face a lone one usually lies well above the solid, so the last ligand may leave more easily at a real step or island. A metal atom can also do so with one of the face's O, as at a kink, and in a further run with one halogen. Either can give etching, which may or may not be real. Where DFT's layers of a compound film's own elements, or of Al or Zn, gather into islands, atoms also pass straight between those and the solids, which can speed etching as well as growth, though a step's values are a lone adatom's. Other atoms first have to leave theirs.", "simulation": "Our own mean-field rate equations, with 15 sites a nm² and nothing fitted to measurements, ran from the clean face for up to 100 cycles. Residues can go on building up for thousands, so even a growth that isn't marked as still changing may later fall, or stop. By-products never return, one with a metal, Si or B but no C or H leaves no faster than its vapour pressure in that functional allows (where it isn't also a reactant, and the calculated solids and 100 Pa of O2 can make it up; RPBE's is often many powers of ten above the others', and can give false etching), and the face keeps its structure. In a cycle, residues stay on top and block the face, and a solid that their chemical potentials favour is only noted. The precursor was also run by itself, on the steps that all its cycles on this face share, and once more with its metal's carbides, nitrides, oxides and phosphides free to grow and one atomic layer of the film within reach. Any carbon of its own can also become graphite, with no barrier, in a third such run, and in no other. In those three its own O, and its N except on a nitride, are crowded as its other fragments are. No other solid has a surface of its own, so the model can miss the growth of an oxide that ends a real window. The cycles ended sooner only where they repeated exactly, or were very slow to integrate. Any others are marked as still changing if their deposit varied by over 5% plus 0.005 atoms a nm² in the last 30, unless they swing. A swing's mean can depend on the time steps. The metal and each calculated compound of the film's two elements can grow, with no barrier to nucleation or to mixing, though a bare metal atom reaches a compound only through its pure solid, and one atomic layer of the earlier film can react in each cycle, or in the whole of a reactant's run by itself. Many windows rest on that depth. Si or B that nothing takes up stays adsorbed, so its dose limits itself by assumption. Bare foreign adatoms that are under 1e-20 a site name no solid, unless the face also holds islands of them, or bare carbon chains.", "crowding": "A fragment's binding weakens as in DFT's layers of it, or of one with the same two or more atoms other than H, and steeply beyond the densest, which a small cell can make too sharp for a large ligand. Any other, and NH3, is raised by the layer's spreading pressure times its van der Waals footprint, and if it's volatile by at most its binding. Any attraction in DFT's layers is left out, unless single atoms gather into islands. A gas with a calculated vapour pressure counts as volatile above 1e-4 Pa, a sharp switch that can itself start or stop the growth. Only this cycle's own layers lend their curves, so another cycle on this face may crowd the same fragment differently. A molecule that may lie on top of the layer takes almost no room, so one that evaporates slowly can pile up past a layer. A metal complex's saddle is raised as its reactants are, and any other by the mean of its two sides. There are no hydrogen bonds between unlike species, so NH3 and H2O are hindered too much. In 5678 of our rev-vdW-DF2 calculations of a fragment or a saddle in a layer of another, made after this rule was chosen, the mean rise was 0.52 eV, and 0.80 eV by this rule, whose mean error was 0.50 eV (77% of the rises' mean size). 40% of those layers were of O, CO, Cl or F, and 75% on pure metals. A full layer can jam, since a step's products need their whole size in it, which can give a false lack of growth. Growth can be very sensitive to those sizes: making one residue 7% smaller cut one cycle's a hundredfold, and giving fragments that differ only in H their own sizes, in place of one, moved some onsets by over 200 K, in several functionals alike. The model also assumes that H crowds only H, that bare metal atoms crowd only each other, that a co-reactant's own O, N, halogen, Si, B, Al or Zn species crowd only each other (but for O beside a halide or oxide precursor), and that all the rest crowd each other. In DFT's layers those groups do crowd each other. The assumption stands in for a real layer's defects and for reactions on top of it, so the groups' amounts can add up to more than a real face holds. One further run has a single group."}, "checks_against_measurements": ["This model missed our pass mark against published processes (70% of each outcome right, and temperatures within 50 K, better than guessing their median and 75% in order). So did an earlier version, whose cases guided its changes. It ran at its own doses, on flat faces, and is fitted to no case, but wasn't built blind to any. Growth counted, self-limited or not, at any temperature that the paper tried, unless one foreign solid stayed favoured. The figures are rev-vdW-DF2's. Its new cases are too few for a pass. Of 6 processes that grew the metal, it grew it in 3, but all of those are just old cases with one more dose. In 6 that grew an oxide or a nitride, it grew no metal, but nothing else either. For 7 precursors, its temperatures of decomposition were a mean 219 K from the published ones (42% of the absolute temperature; +162 K with its sign), or 120 K (23%; +40 K) if their carbon can become graphite, against 85 K for guessing their median. Many of the published ones are only upper bounds, and one is disputed. On the old cases, which are no test of the changes, it grew the metal in 19 of the 24 that did (RPBE in 4, and rev-vdW-DF2 in 2 if every adsorbate crowds every other), and wrongly in 3 of the 11 that didn't. It was off by 78 K (16%; +58 K) in 18 lowest reported temperatures of growth, against 47 K for guessing, and by 267 K (50%; +255 K) in 8 of decomposition, or 126 K (24%; +37 K) with graphite, against 86 K. Temperatures outside 50 to 650 °C count as those ends, and without graphite 9 of the 15 precursors didn't decompose below 650 °C. Most of the processes that grew the metal burn the ligands of Ru, Rh or Ir, and none confirms the model's growth from a chloride, or of a silicide or an aluminide.", "Against the tabulated enthalpies of 26 whole reactions of 12 precursors (halides, carbonyls and RuO₄), for each molecule of precursor, the mean absolute error was 1.57 eV (47% of the mean size) in rev-vdW-DF2, 1.59 (47%) in r²SCAN+rVV10, 1.94 (57%) in optB88-vdW and 1.76 (52%) in RPBE. Every one was too far uphill in every method, so the methods' spread doesn't show this error. VASP repeated three of them in all but RPBE, and was a further 0.05 to 0.36 eV uphill (2% to 13% of the error). In rev-vdW-DF2, 93 differences between them of over 0.3 eV (5.1 on average) were 15% off, and 95% had the right sign. So rev-vdW-DF2 missed our pass mark (0.5 eV and 15%). For 3 that burn two precursors' ligands, the mean absolute error was 5.53 eV (8.9% of the mean size) in rev-vdW-DF2, 4.46 (7.1%) in r²SCAN+rVV10, 5.67 (9.1%) in optB88-vdW and 4.88 (7.8%) in RPBE. So rev-vdW-DF2 missed our pass mark (the same).", "Against 15 barriers of small molecules on Ru, Rh, Ir and NiAl, derived from measurements (three are those of functionals that match molecular beams, one of them RPBE), the mean absolute error was 0.41 eV (46% of the mean size) in rev-vdW-DF2, 0.50 (55%) in r²SCAN+rVV10, 0.35 (39%) in optB88-vdW and 0.16 (18%) in RPBE. On average rev-vdW-DF2 put the 7 from the gas 0.56 eV (77%) too low, the 5 splittings on the surface 0.29 eV (31%) too low and the 3 recombinations 0.28 eV (22%) too high. In rev-vdW-DF2, 29 differences between them of over 0.2 eV (0.87 on average) were 58% off, and 86% had the right sign. So rev-vdW-DF2 missed our pass mark (0.2 eV and 25%, with differences under 50% off and 85% right in sign). RPBE met it. Trends between faces are barely tested. No measured case had a halogen, a precursor or a large ligand, or was on Mo or a silicide.", "Against 9 binding energies of H, O and small molecules on Ru, Rh and Ir, derived from measurements, the mean absolute error was 0.33 eV (29% of the mean size) in rev-vdW-DF2, 0.49 (43%) in r²SCAN+rVV10, 0.33 (29%) in optB88-vdW and 0.29 (25%) in RPBE. In rev-vdW-DF2, all of them were too strong. RPBE's error is mostly that of NH₃ and two alkanes, which it binds too weakly or not at all. In rev-vdW-DF2, 7 differences between them of over 0.2 eV (0.61 on average) were 25% off, and 100% had the right sign. So rev-vdW-DF2 missed our pass mark (0.2 eV and 25%, with differences under 50% off and 85% right in sign). Trends between faces are barely tested. No measured case had a halogen, a precursor or a large ligand, or was on Mo or a compound."], "this_network": {"fragments": 46, "steps": {"with a saddle": 63, "with no saddle on their lowest proposed path": 5, "with an estimated top": 2, "dropped, since a fragment of theirs falls apart by itself": 1}, "layers": 9}, "how_steps_are_given": "Each functional's list is the reaction energy and the barrier (electronic, in eV), and log10 of the rate constant per second at 200, 300 and 400 °C. All are for the bare face, and count from reactants that lie apart, so crowding changes them. A rate is the constant times each reactant's coverage, and a landing's is for one site at its dose's pressure. The bonds and the prefactor are rev-vdW-DF2's, and the prefactor goes with the electronic barrier at 300 °C. The lists of fastest steps rank only scissions, chosen transfers and desorption, and not additions or most other reverse steps, which may be faster.", "cycle": {"simulation": "rev-vdW-DF2's at 575 °C", "outcome": "self-limited growth, with solid SiO2 favoured", "its last cycle's balance for each Mo atom, to two figures, without traces but with side reactions, which an endless supply of gas can make huge": "16 MoOCl4(g) + 6.7 Si2H6(g) → MoSi2(s) + 1.2 MoCl4(g) + 14 MoOCl3(g) + 9.1 SiCl2(g) + 2.2 SiO(g) + 20 H2(g)", "route": "One closed route along that cycle's net flows, for one unit of MoSi2. Others run beside it, so its net reaction needn't be the balance.", "net": {"reaction": "MoOCl4(g) + 5/2 Si2H6(g) → MoSi2(s) + 2 SiCl2(g) + SiO(g) + 15/2 H2(g)", "electronic energy, and free energy at 200, 300 and 400 °C with each gas at 1 bar, in eV": {"rev-vdW-DF2": [-0.38, -4.67, -5.47, -6.28], "r²SCAN+rVV10": [0.46, -3.83, -4.63, -5.44], "optB88-vdW": [0.18, -4.11, -4.92, -5.73], "RPBE": [0.18, -4.11, -4.92, -5.73]}, "agreement": "The functionals agree on the sign at 300 °C, where they differ by up to 0.84 eV, or 17% of its mean size.", "by_other_methods": {"about": "Enthalpy at 298 K, partly from measurement. The gases and the solid's free atoms are in each method, in Gaussians, with rev-vdW-DF2's vibrations. The atoms condense by their elements' measured enthalpies of sublimation (CRC Handbook, 2000), and a compound forms from its elements in rev-vdW-DF2. It has no spin–orbit coupling, whose lowering of a heavy atom would put deposition further downhill. No rate or simulation uses it. Against the tabulated enthalpies of 12 reductions of gaseous halides and oxides by H₂, the mean absolute error was 0.46 eV (20% of the mean size) in ωB97M-V, 0.55 (23%) in ωB97M(2) and 0.35 (15%) in CCSD(T). So ωB97M-V missed our pass mark (0.5 eV and 15%). On the 26 reactions by which the slabs' methods were checked, the mean absolute error was 0.72 eV (21% of the mean size) in ωB97M-V, 0.85 (25%) in ωB97M(2) and 0.32 (9.4%) in CCSD(T). On the 3 that burn ligands, the mean absolute error was 1.68 eV (2.7% of the mean size) in ωB97M-V, 1.68 (2.7%) in ωB97M(2) and 0.32 (2.1%) in CCSD(T) (on the 1 that gave a value). No scored case had Rh or Ir.", "enthalpy_at_25_°C_eV": {"CCSD(T)": -2.07, "ωB97M-V": -2.48, "ωB97M(2)": -1.54}}}, "doses": [{"dose": "MoOCl4", "sum": "MoOCl4(g) + 13/5 Si* → 1/5 Mo5Si3(s) + 2 SiCl2(g) + O*", "steps": [{"step": "MoOCl4(g) → MoOCl4*", "rev-vdW-DF2": [-2.91, 0.0, 3.7, 3.7, 3.6], "r²SCAN+rVV10": [-3.27, 0.0, 3.7, 3.7, 3.6], "optB88-vdW": [-2.97, 0.0, 3.7, 3.7, 3.6], "RPBE": [-1.55, 0.0, 3.7, 3.7, 3.6]}, {"step": "MoOCl4* → MoOCl3* + Cl*, with no saddle by assumption", "note": "Many starts of MoOCl4* fell apart as they relaxed on the learned potential PET-MAD, so the simulation lets it split and rejoin with no saddle, beside any path that has one. DFT didn't test that.", "reaction_energy_eV": {"rev-vdW-DF2": -1.36, "r²SCAN+rVV10": -1.49, "optB88-vdW": -1.27, "RPBE": -1.09}}, {"step": "MoOCl3* → MoOCl2* + Cl*", "rev-vdW-DF2": [-0.94, 0.04, 12.1, 12.2, 12.2], "r²SCAN+rVV10": [-1.12, 0.03, 12.3, 12.3, 12.3], "optB88-vdW": [-0.94, 0.01, 12.4, 12.4, 12.4], "RPBE": [-1.19, 0.0, 12.7, 12.7, 12.6], "bonds_at_the_saddle": "Mo–Cl 3.07 Å", "log10_prefactor": 12.5}, {"step": "MoOCl2* → MoOCl* + Cl*", "rev-vdW-DF2": [-0.75, 0.14, 11.3, 11.5, 11.7], "r²SCAN+rVV10": [-0.74, 0.14, 11.3, 11.5, 11.7], "optB88-vdW": [-0.78, 0.1, 11.6, 11.8, 12.0], "RPBE": [-1.07, 0.04, 12.3, 12.4, 12.5], "bonds_at_the_saddle": "Mo–Cl 3.20 Å", "log10_prefactor": 12.7}, {"step": "MoOCl* → MoCl* + O*", "rev-vdW-DF2": [-0.06, 1.03, 2.2, 4.1, 5.4], "r²SCAN+rVV10": [0.0, 1.19, 0.4, 2.6, 4.2], "optB88-vdW": [-0.08, 1.0, 2.5, 4.3, 5.6], "RPBE": [-0.03, 1.14, 0.9, 3.1, 4.5], "bonds_at_the_saddle": "Mo–O 2.26 Å", "log10_prefactor": 13.1}, {"step": "MoCl* → Mo* + Cl*", "rev-vdW-DF2": [0.62, 1.07, 1.0, 2.9, 4.3], "r²SCAN+rVV10": [0.63, 1.17, -0.2, 2.0, 3.5], "optB88-vdW": [0.62, 1.07, 1.0, 2.9, 4.3], "RPBE": [0.61, 1.15, 0.1, 2.2, 3.7], "bonds_at_the_saddle": "Mo–Cl 2.97 Å", "log10_prefactor": 12.3}, {"step": "Cl* + Si* → SiCl*", "times": "2", "rev-vdW-DF2": [0.59, 0.89, 3.0, 4.7, 5.8], "r²SCAN+rVV10": [0.56, 1.07, 1.0, 3.0, 4.4], "optB88-vdW": [0.61, 0.84, 3.6, 5.1, 6.2], "RPBE": [0.62, 0.97, 2.2, 4.0, 5.2], "bonds_at_the_saddle": "Si–Cl 2.22 Å", "log10_prefactor": 12.5}, {"step": "SiCl* + Cl* → SiCl2*", "times": "2", "rev-vdW-DF2": [0.26, 0.56, 6.3, 7.3, 8.1], "r²SCAN+rVV10": [0.31, 0.68, 5.0, 6.3, 7.1], "optB88-vdW": [0.18, 0.5, 6.9, 7.8, 8.5], "RPBE": [0.37, 0.69, 4.9, 6.2, 7.1], "bonds_at_the_saddle": "Cl–Si 2.32 Å", "log10_prefactor": 12.2}, {"step": "SiCl2* → SiCl2(g)", "times": "2", "rev-vdW-DF2": [2.14, 2.14, -4.7, -1.0, 1.7], "r²SCAN+rVV10": [2.51, 2.51, -8.7, -4.2, -1.1], "optB88-vdW": [2.11, 2.11, -4.4, -0.7, 1.8], "RPBE": [1.42, 1.42, 3.0, 5.4, 7.0], "log10_prefactor": 17.9}, {"step": "Mo* → Mo(s)", "reaction_energy_eV": {"rev-vdW-DF2": -0.7, "r²SCAN+rVV10": -0.64, "optB88-vdW": -0.71, "RPBE": -0.48}}, {"step": "5/3 Mo(s) + Si* → 1/3 Mo5Si3(s)", "times": "3/5", "reaction_energy_eV": {"rev-vdW-DF2": -1.03, "r²SCAN+rVV10": -1.2, "optB88-vdW": -0.97, "RPBE": -1.04}}]}, {"dose": "Si2H6", "sum": "1/5 Mo5Si3(s) + 5/2 Si2H6(g) + O* → MoSi2(s) + SiO(g) + 15/2 H2(g) + 13/5 Si*", "steps": [{"step": "Si2H6(g) → Si2H6*", "times": "5/2", "rev-vdW-DF2": [-0.39, 0.0, 5.0, 5.0, 4.9], "r²SCAN+rVV10": [-0.38, 0.0, 5.0, 5.0, 4.9], "optB88-vdW": [-0.46, 0.0, 5.0, 5.0, 4.9], "RPBE": [0.21, 0.21, 0.2, 0.8, 1.3]}, {"step": "Si2H6* → SiH3SiH2* + H*", "times": "5/2", "rev-vdW-DF2": [-1.16, 0.42, 8.3, 8.9, 9.4], "r²SCAN+rVV10": [-1.33, 0.43, 8.2, 8.8, 9.3], "optB88-vdW": [-1.14, 0.5, 7.4, 8.2, 8.8], "RPBE": [-1.17, 0.47, 7.7, 8.4, 9.0], "bonds_at_the_saddle": "Si–H 1.65 Å", "log10_prefactor": 12.6}, {"step": "SiH3SiH2* → SiH2* + SiH3*", "times": "5/2", "rev-vdW-DF2": [-0.49, 0.59, 6.3, 7.4, 8.2], "r²SCAN+rVV10": [-0.58, 0.6, 6.2, 7.3, 8.1], "optB88-vdW": [-0.42, 0.65, 5.6, 6.8, 7.7], "RPBE": [-0.38, 0.7, 5.2, 6.5, 7.4], "bonds_at_the_saddle": "Si–Si 2.40 Å", "log10_prefactor": 12.6}, {"step": "SiH3* → SiH2* + H*", "times": "5/2", "rev-vdW-DF2": [-0.35, 0.28, 8.9, 9.3, 9.6], "r²SCAN+rVV10": [-0.47, 0.24, 9.2, 9.6, 9.9], "optB88-vdW": [-0.28, 0.4, 7.5, 8.2, 8.7], "RPBE": [-0.2, 0.49, 6.6, 7.4, 8.0], "bonds_at_the_saddle": "Si–H 1.99 Å", "log10_prefactor": 11.7}, {"step": "SiH2* → SiH* + H*", "times": "5", "rev-vdW-DF2": [-0.22, 0.57, 6.9, 7.9, 8.6], "r²SCAN+rVV10": [-0.29, 0.65, 6.1, 7.3, 8.1], "optB88-vdW": [-0.13, 0.63, 6.4, 7.4, 8.2], "RPBE": [-0.25, 0.64, 6.2, 7.3, 8.1], "bonds_at_the_saddle": "Si–H 2.00 Å", "log10_prefactor": 13.0}, {"step": "SiH* → Si* + H*", "times": "5", "rev-vdW-DF2": [-0.4, 0.44, 8.8, 9.6, 10.1], "r²SCAN+rVV10": [-0.34, 0.53, 7.9, 8.8, 9.5], "optB88-vdW": [-0.42, 0.46, 8.6, 9.4, 10.0], "RPBE": [-0.44, 0.44, 8.8, 9.6, 10.1], "bonds_at_the_saddle": "Si–H 1.57 Å", "log10_prefactor": 13.4}, {"step": "1/7 Mo5Si3(s) + Si* → 5/7 MoSi2(s)", "times": "7/5", "reaction_energy_eV": {"rev-vdW-DF2": -0.59, "r²SCAN+rVV10": -0.69, "optB88-vdW": -0.53, "RPBE": -0.58}}, {"step": "Si* + O* → SiO*", "rev-vdW-DF2": [-0.06, 0.78, 4.6, 6.1, 7.1], "r²SCAN+rVV10": [-0.08, 0.9, 3.3, 4.9, 6.1], "optB88-vdW": [-0.05, 0.71, 5.3, 6.6, 7.6], "RPBE": [-0.17, 0.78, 4.5, 6.0, 7.0], "bonds_at_the_saddle": "O–Si 2.95 Å", "log10_prefactor": 12.9}, {"step": "SiO* → SiO(g)", "rev-vdW-DF2": [2.44, 2.44, -9.0, -4.6, -1.5], "r²SCAN+rVV10": [2.8, 2.8, -12.8, -7.7, -4.2], "optB88-vdW": [2.32, 2.32, -7.7, -3.5, -0.6], "RPBE": [1.97, 1.97, -4.0, -0.4, 2.0], "log10_prefactor": 16.9}, {"step": "2 H* → H2*", "times": "15/2", "rev-vdW-DF2": [0.98, 1.68, -3.9, -0.9, 1.2], "r²SCAN+rVV10": [1.19, 1.86, -5.8, -2.5, -0.1], "optB88-vdW": [1.0, 1.76, -4.7, -1.6, 0.6], "RPBE": [0.97, 1.75, -4.6, -1.5, 0.7], "bonds_at_the_saddle": "H–H 0.95 Å", "log10_prefactor": 13.8}, {"step": "H2* → H2(g)", "times": "15/2", "rev-vdW-DF2": [0.06, 0.06, 11.5, 11.4, 11.4], "r²SCAN+rVV10": [0.06, 0.06, 11.5, 11.5, 11.4], "optB88-vdW": [0.08, 0.08, 11.3, 11.3, 11.2], "RPBE": [-0.02, 0.0, 12.3, 12.1, 12.0], "log10_prefactor": 12.0}]}]}, "competing_reactions": {"fastest_steps_of_each_reactant_and_ligand": {"MoOCl4*": [{"step": "MoOCl4* → MoOCl3* + Cl*, with no saddle by assumption", "values": "as above"}, {"step": "MoOCl4* → MoOCl3* + Cl*", "rev-vdW-DF2": [-1.36, 0.19, 10.8, 11.2, 11.4], "r²SCAN+rVV10": [-1.49, 0.17, 11.0, 11.3, 11.5], "optB88-vdW": [-1.27, 0.18, 10.9, 11.2, 11.4], "RPBE": [-1.09, 0.07, 12.1, 12.2, 12.3], "bonds_at_the_saddle": "Mo–Cl 3.25 Å", "log10_prefactor": 12.8}, {"step": "MoOCl4* → MoCl4* + O*", "note": "Its top isn't a converged saddle, but is held where a learned potential's was. In DFT further bonds parted beyond its top.", "rev-vdW-DF2": [-0.35, 0.25, 9.7, 10.2, 10.5], "r²SCAN+rVV10": [-0.48, 0.14, 10.9, 11.1, 11.3], "optB88-vdW": [-0.38, 0.18, 10.5, 10.8, 11.0], "RPBE": [-0.08, 0.64, 5.6, 6.7, 7.6], "log10_prefactor": 12.3}, {"step": "MoOCl4* → MoOCl4(g)", "rev-vdW-DF2": [2.91, 2.91, -13.0, -7.8, -4.2], "r²SCAN+rVV10": [3.27, 3.27, -16.9, -11.0, -6.9], "optB88-vdW": [2.97, 2.97, -13.7, -8.3, -4.6], "RPBE": [1.55, 1.55, 1.5, 4.1, 6.0], "log10_prefactor": 17.8}], "Si2H6*": [{"step": "Si2H6* → Si2H6(g)", "rev-vdW-DF2": [0.39, 0.39, 11.4, 12.0, 12.3], "r²SCAN+rVV10": [0.38, 0.38, 11.6, 12.1, 12.4], "optB88-vdW": [0.46, 0.46, 10.7, 11.3, 11.8], "RPBE": [-0.21, 0.0, 13.0, 13.1, 13.1], "log10_prefactor": 15.4}, {"step": "Si2H6* → SiH3SiH2* + H*", "values": "as above"}, {"step": "Si2H6* → 2 SiH3*", "note": "Its top is the highest of several saddles.", "rev-vdW-DF2": [-1.29, 0.57, 6.0, 7.0, 7.7], "r²SCAN+rVV10": [-1.45, 0.52, 6.5, 7.4, 8.1], "optB88-vdW": [-1.28, 0.67, 5.0, 6.2, 7.0], "RPBE": [-1.35, 0.73, 4.2, 5.6, 6.5], "bonds_at_the_saddle": "Si–Si 2.58 Å", "log10_prefactor": 12.0}]}, "the_precursor_alone": {"about": "One dose and purge of the precursor on the clean face at 400 °C, in rev-vdW-DF2's simulation.", "gases_given_off_less_taken_up_per_nm2": {"MoOCl4(g)": -190, "MoOCl3(g)": 180, "Cl2(g)": 65, "MoCl4(g)": 13, "SiCl2(g)": 5.6, "SiCl4(g)": 4.4}, "left_on_each_nm2": {"O*": 8.1, "Cl*": 3.4}, "doubt": "For its gases to leave at 400 °C, the model's crowding has to weaken their binding: Cl2's by at least 2.5 eV. On a real face they may stay, or react in another way.", "one_of_its_routes": "MoOCl4(g) → MoOCl3(g) + 1/2 Cl2(g)", "steps": [{"step": "MoOCl4(g) → MoOCl4*", "values": "as above"}, {"step": "MoOCl4* → MoOCl3* + Cl*, with no saddle by assumption", "values": "as above"}, {"step": "MoOCl3* → MoOCl3(g)", "rev-vdW-DF2": [3.14, 3.14, -13.4, -7.7, -3.8], "r²SCAN+rVV10": [3.37, 3.37, -15.8, -9.7, -5.5], "optB88-vdW": [3.08, 3.08, -12.7, -7.2, -3.3], "RPBE": [1.42, 1.42, 4.9, 7.4, 9.1], "log10_prefactor": 19.9}, {"step": "2 Cl* → Cl2(g)", "times": "1/2", "note": "No minimum was found for Cl2*, whose pieces stand for it.", "rev-vdW-DF2": [4.72, 4.72, -34.5, -25.9, -19.8], "r²SCAN+rVV10": [5.14, 5.14, -38.9, -29.5, -22.9], "optB88-vdW": [4.8, 4.8, -35.3, -26.5, -20.4], "RPBE": [4.32, 4.32, -30.2, -22.3, -16.8], "log10_prefactor": 15.7}]}, "by_thermodynamics": {"about": "Each reactant's most favourable overall reaction by itself or with the film, whatever its rate, among the calculated solids and this network's gases, by rev-vdW-DF2's free energy at 300 °C.", "MoOCl4": {"reaction": "3/2 MoSi2(s) + MoOCl4(g) → 1/2 Mo5Si3(s) + 1/2 SiO2(s) + SiCl4(g)", "electronic energy, and free energy at 200, 300 and 400 °C with each gas at 1 bar, in eV": {"rev-vdW-DF2": [-3.5, -3.35, -3.32, -3.3], "r²SCAN+rVV10": [-3.98, -3.83, -3.8, -3.78], "optB88-vdW": [-3.7, -3.55, -3.52, -3.5], "RPBE": [-3.07, -2.92, -2.89, -2.87]}, "agreement": "The functionals agree on the sign at 300 °C, where they differ by up to 0.91 eV, or 27% of its mean size."}, "Si2H6": {"reaction": "Si2H6(g) → 2 Si(s) + 3 H2(g)", "electronic energy, and free energy at 200, 300 and 400 °C with each gas at 1 bar, in eV": {"rev-vdW-DF2": [-0.58, -1.56, -1.74, -1.92], "r²SCAN+rVV10": [-0.48, -1.46, -1.64, -1.82], "optB88-vdW": [-0.52, -1.49, -1.67, -1.86], "RPBE": [-0.12, -1.1, -1.28, -1.46]}, "agreement": "The functionals agree on the sign at 300 °C, where they differ by up to 0.46 eV, or 29% of its mean size."}}, "decomposition_in_the_gas": {"method": "Single points in Gaussian bases in our DFT code, on PBE0-D3(BJ) structures, for the single steps that a search with the learned potential OrbMol-v2 found likeliest. Saddles have transition-state theory's rates, and bonds that break without one a ceiling, from rejoining at every collision. The rates are for 10 Pa of the vapour in 100 Pa of N2, and are forward ones alone, so less is lost where the products rejoin. Surfaces, chains and routes of several steps aren't counted, and can be far faster. Against 5 measured rates of silanes' and aluminium alkyls' eliminations at high pressure, the rates were off by a mean factor of 18.1 in ωB97M-V, 19.8 in PBE0-D3(BJ) and 86.0 in r²SCAN-D4. As free-energy barriers, in ωB97M-V, 8 differences between them of over 0.2 eV (0.68 on average) were 29% off, and 100% had the right sign. So ωB97M-V missed our pass mark (tenfold, with differences under 50% off and 85% right in sign). No transition metal's rate was checked, nor the slowing at low pressure. These rates aren't in the simulation.", "MoOCl4": {"fastest_at_400_°C": "MoOCl4 → MoOCl3 + Cl", "log10 of a ceiling on the calculated channels' forward rate per second at 200, 300 and 400 °C": {"ωB97M-V": [-3.8, -0.9, 1.0], "PBE0-D3(BJ)": [-5.6, -2.3, -0.1], "r²SCAN-D4": [-8.2, -4.3, -1.8], "ωB97M(2)": [-5.7, -2.4, -0.2], "CCSD(T)": [-4.7, -1.6, 0.4]}}, "Si2H6": {"fastest_at_400_°C": "Si2H6 → SiH4 + SiH2", "doubts": ["Some of these results are doubtful; see the notes after them."], "log10 of the calculated channels' forward rate per second at 200, 300 and 400 °C": {"ωB97M-V": [-7.6, -3.8, -1.2], "PBE0-D3(BJ)": [-9.8, -5.4, -2.5], "r²SCAN-D4": [-9.9, -5.5, -2.6], "ωB97M(2)": [-8.0, -4.1, -1.5], "CCSD(T)": [-8.0, -4.1, -1.5]}, "notes_on_the_results": {"doubts": ["This molecule is one of the check's. At 327 °C and high pressure, ωB97M-V's rate for single molecules is 25 times too fast."]}}}}, "simulated_growth": {"about": "Simulated every 25 °C. Growth is the metal's atoms a nm² in the last cycle, and counts from 0.15. It's unlimited, as in chemical vapour deposition, if it's over 30 or if a dose of the precursor by itself still deposits over a quarter as much after 200 to 1,900 s of it, on the shared steps, which lack any traps or routes that this cycle's add. That deposit may then still be changing, by tenfold or more. What one reactant deposits otherwise is named at about that share, and etching is a net loss of the metal. Such rates assume an endless supply of gas. Self-limited growth needn't be saturated, since the cycle may clear the residues that stop a reactant by itself. A window is where growth is self-limited, the metal's share of the deposit is within 9 at.% of the film's, the precursor doesn't go on depositing with its residues, and no foreign solid is named. One is named only if it's favoured at the end of every dose (in unlimited growth, of the precursor's), among the elements and the incomplete set of compounds, nearly all binary, that were calculated. The face also has to hold over one atom a nm² of each of its foreign elements, even if only in whole ligands, so a solid may be favoured within a window too. Of several, the one that gains most for each of its atoms is named, though another may be more stable. Where the cycles swing, and no solid passes that test in all of them, one that passes it in over half of them is named. All four functionals put every checked deposition from a halide, a carbonyl or RuO4 too far uphill, by about half of its enthalpy's mean size, so a lack of growth, or etching, may be false even where they agree.", "doubt": "SiO leaves as fast as its vapour pressure in the model allows at 550 to 650 °C in rev-vdW-DF2; 550 to 650 °C in optB88-vdW; 450 °C in RPBE. That rate is an upper bound, and the pressure can be several powers of ten off, so any etching, onset or end of growth there is unsure. Up to 400 °C the film is etched as MoOCl3 in only some functionals (175 to 400 °C in RPBE), so that may be their error. Near or below the simulated amounts of Cl* and O*, DFT's layers rebuild the face or react, so their saturation is unsure, and a real face may go on reacting.", "rev-vdW-DF2": {"outcomes": {"50 to 550 °C": "no growth of MoSi2, with solid SiO2 favoured", "575 to 600 °C": "self-limited growth, with solid SiO2 favoured", "625 °C": "self-limited growth, with solid SiO2 favoured; a dose converts or removes nearly all of the main solid within reach, so the amounts may depend on that assumed depth", "650 °C": "etching; a dose converts or removes nearly all of the main solid within reach, so the amounts may depend on that assumed depth"}, "°C": [100, 150, 200, 250, 300, 350, 400], "Mo in a cycle": [0, 0, 0, 0, 0, 0, 0], "Si in a cycle": [-0.014, 0, 0, 0, 0, 0, 0], "Mo from the precursor alone": [0, 0, -0.024, "etches all within reach", "etches all within reach", "etches all within reach", "etches all within reach"], "still_changing_in_the_last_cycle": "100 to 125 and 175 °C", "where_the_film_loses_almost_only_Si,_which_can't_last": "75 °C", "earlier_cycles_that_did_grow_where_the_last_doesn't,_if_ten_or_more": {"250 °C": 14, "275 °C": 10}, "at_400_°C_where_the_cycles_give_no_growth": {"left_on_each_nm2": {"O*": 15, "SiO*": 5.6, "Si*": 0.4}}}, "r²SCAN+rVV10": {"outcomes": {"50 to 650 °C": "no growth of MoSi2, with solid SiO2 favoured"}, "°C": [100, 150, 200, 250, 300, 350, 400], "Mo in a cycle": [0, 0, 0, 0, 0, 0, 0], "Si in a cycle": [0, 0, 0, 0.025, 0, 0, 0], "Mo from the precursor alone": [0, 0, 0, 0, 0, 0, "etches all within reach"], "at_400_°C_where_the_cycles_give_no_growth": {"left_on_each_nm2": {"O*": 15, "SiO*": 5.7, "Si*": 0.17}}}, "optB88-vdW": {"outcomes": {"50 °C": "no growth of MoSi2, with solid MoCl2 favoured", "75 to 575 °C": "no growth of MoSi2, with solid SiO2 favoured", "600 °C": "self-limited growth, with solid SiO2 favoured", "625 °C": "self-limited growth, with solid SiO2 favoured; a dose converts or removes nearly all of the main solid within reach, so the amounts may depend on that assumed depth", "650 °C": "etching; a dose converts or removes nearly all of the main solid within reach, so the amounts may depend on that assumed depth"}, "°C": [100, 150, 200, 250, 300, 350, 400], "Mo in a cycle": [0, 0, 0, 0, 0, 0, 0], "Si in a cycle": [0, 0, 0.095, 0, 0, 0, 0], "Mo from the precursor alone": [0, 0, 0, 0, "etches all within reach", "etches all within reach", "etches all within reach"], "still_changing_in_the_last_cycle": "200 °C", "where_the_film_loses_almost_only_Si,_which_can't_last": "50 °C", "at_400_°C_where_the_cycles_give_no_growth": {"left_on_each_nm2": {"O*": 15, "SiO*": 5.6, "Si*": 0.25}}}, "RPBE": {"outcomes": {"50 to 150 °C": "no growth of MoSi2, with solid SiO2 favoured", "175 to 250 °C": "etching, with solid SiO2 favoured", "275 °C": "etching, with solid SiO2 favoured; a dose converts or removes nearly all of the main solid within reach, so the amounts may depend on that assumed depth", "300 to 650 °C": "etching; a dose converts or removes nearly all of the main solid within reach, so the amounts may depend on that assumed depth"}, "°C": [100, 150, 200, 250, 300, 350, 400], "Mo in a cycle": [-0.0096, -0.066, -0.6, -1.4, -5.0, -5.0, -5.0], "Si in a cycle": [-0.019, -0.13, -1.2, -2.9, -10, -10, -10], "Mo from the precursor alone": [0, "etches all within reach", "etches all within reach", "etches all within reach", "etches all within reach", "etches all within reach", "etches all within reach"], "still_changing_in_the_last_cycle": "150 °C", "at_150_°C_where_the_cycles_give_no_growth": {"left_on_each_nm2": {"O*": 13, "SiCl3*": 3.2}}}, "rev-vdW-DF2, if every adsorbate crowds every other": {"50 to 550 °C": "no growth of MoSi2, with solid SiO2 favoured", "575 to 650 °C": "etching; a dose converts or removes nearly all of the main solid within reach, so the amounts may depend on that assumed depth"}, "rev-vdW-DF2, if a metal atom can join or leave the film with one halogen, as at a kink": {"50 to 550 °C": "no growth of MoSi2, with solid SiO2 favoured", "575 to 600 °C": "self-limited growth, with solid SiO2 favoured", "625 °C": "self-limited growth, with solid SiO2 favoured; a dose converts or removes nearly all of the main solid within reach, so the amounts may depend on that assumed depth", "650 °C": "etching; a dose converts or removes nearly all of the main solid within reach, so the amounts may depend on that assumed depth"}}, "one_simulated_cycle": {"about": "Cycle 100 of rev-vdW-DF2's simulation at 575 °C, on each nm². Only the largest amounts are given.", "doses": [{"dose": "MoOCl4", "gases_given_off_less_taken_up": {"MoOCl4(g)": -3.5, "MoOCl3(g)": 3.1, "SiCl2(g)": 2.0, "MoCl4(g)": 0.25, "SiO(g)": 0.15, "MoCl3(g)": 0.0061}, "left_after_its_purge": {"O*": 15, "SiO*": 5.0}, "change_in_solids": {"MoSi2(s)": -0.072, "Mo5Si3(s)": 0.057}}, {"dose": "Si2H6", "gases_given_off_less_taken_up": {"H2(g)": 4.3, "Si2H6(g)": -1.4, "SiO(g)": 0.32}, "left_after_its_purge": {"O*": 14, "SiO*": 4.9, "Si*": 2.2}, "change_in_solids": {"MoSi2(s)": 0.29, "Mo5Si3(s)": -0.057}}]}, "simulated_window_up_to_400_°C": {"rev-vdW-DF2": "none", "r²SCAN+rVV10": "none", "optB88-vdW": "none", "RPBE": "none", "agreement": "No functional has one.", "rev-vdW-DF2, if every adsorbate crowds every other": "none", "rev-vdW-DF2, if a metal atom can join or leave the film with one halogen, as at a kink": "none"}}